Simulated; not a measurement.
{"formula": "Sr5Ti2N6", "space_group": "C2/c", "property": "point defect", "of": {"defect": "interstitial Ti"}, "method": {"name": "DD-RSH-CAM supercell at one k-point, with the atoms held where r²SCAN left them after a search in PBEsol, and corrected for its size", "program": "Our DFT code for the hybrid's energies, with VASP 6.6.1 for the search and the defect's orbitals, our DFT code for the band gap and the permittivities, and pydefect 0.10.1 for the correction", "known_error": "This sort of defect wasn't checked systematically, but donors' levels deeper than 0.1 eV were 0.4 eV from measured ones on average, and anion vacancies' 0.2 eV. Those checks against measurement, and any on this hybrid's levels in the notes, took its energies from VASP, and weren't repeated with our DFT code's, which are used here."}, "notes": ["Charges from +4 to 0 were calculated, in a supercell of 78 atoms whose images lie 10.6 Å apart. There, at one mean-value k-point, away from Γ, VASP relaxed 16 defect structures with PBEsol, and then, with r²SCAN, the best at each charge that the defect held. A relaxation stops, often at its first step in the second functional, once it is predicted to gain under 4 meV more in the first or 8 meV in the second, and that gain is counted. One that runs out of steps may have up to 50 meV left. The size correction (after Kumagai and Oba) uses a static permittivity of 15.0 to 19.2 by axis.", "Each charge's spin was chosen at a k-point that splits degenerate levels, and in PBEsol unless another came close there, so a higher one may be the true one. Only its likeliest places were calculated, so a lower one may have been missed. Only the nearest neighbours are listed, so longer bonds may be left out.", "The remaining notes are on the crystal's structure and ground state.", "The gap in r²SCAN is typically 20 to 30% too narrow, by our tests."], "caution": "Some of these results are doubtful; see the notes after them.", "structure": {"cell": {"a": 10.581, "b": 6.826, "c": 13.593, "beta": 101.83}, "sites": [["Sr", "4e", 0, 0.1426, 0.25], ["Sr", "8f", 0.0402, 0.2371, 0.0012], ["Sr", "8f", 0.1559, 0.3812, 0.7213], ["Ti", "8f", 0.224, 0.3905, 0.4285], ["N", "8f", 0.0555, 0.4847, 0.3761], ["N", "8f", 0.1479, 0.0261, 0.6444], ["N", "8f", 0.2121, 0.1044, 0.4266]], "relaxed_in": "r²SCAN", "starting_structure": "a calculated one from the Materials Project"}, "values": {"host_band_gap_eV": 3.08, "stable_charges": [4, 3, 2, 0], "further_charges_may_be_stable": true, "transition_levels": [{"charges": "+4/+3", "above_valence_band_eV": 1.69, "below_conduction_band_eV": 1.39}, {"charges": "+3/+2", "above_valence_band_eV": 2.34, "below_conduction_band_eV": 0.74}, {"charges": "+2/0", "above_valence_band_eV": 2.66, "below_conduction_band_eV": 0.42}]}, "ground_state": {"method": "r²SCAN", "program": "our DFT code", "energy_above_hull_meV_per_atom": 35, "magnetic_order": "none"}, "notes_on_the_results": {"notes": ["VASP then ran DD-RSH-CAM on five of the defect's structures and on the perfect cell, with the atoms held. Those are the states that were stable in r²SCAN or might become so, with any other spin that lay lowest in PBEsol but that neither of the two could hold, and the hybrid hasn't tested any other charge. The valence-band top is the perfect cell's highest level, moved by r²SCAN's step from its k-point to the true top, and the gap of 3.1 eV is DD-RSH-CAM's by our DFT code. DD-RSH-CAM's share of exact exchange falls from 100% at short range to 19% at long range, which is the inverse of the crystal's electronic permittivity, and is half way between at 0.4 Å. Where a band edge is made of d levels whose shell isn't full, DD-RSH-CAM's gap can be far too wide: by 1 to 3 eV in the monoxides from MnO to NiO (Liu et al., 2020, J. Phys.: Condens. Matter 32, 015502). In our tests it is 0.7 eV too wide in TiO₂, whose shell is empty, and in LiCoO₂, whose cobalt has no moment, it is 6.5 eV where HSE06 gives 4.2. Our DFT code then ran each of VASP's DD-RSH-CAM supercells again, with its own PAW files, starting from VASP's spins, and sought no other spin. The hybrid's energies and forces, the potentials for its size corrections and the perfect cell's levels are all our DFT code's. VASP's runs give only the shapes and heights of the defect's orbitals, which decide whether a state counts, and the atoms' shares of the spin.", "As the Fermi level rises through the gap, the defect's charge goes from +4 to +3, then +2, then 0. (+4/+3) lies 1.69 eV above the valence-band top and 1.39 eV below the conduction-band bottom. (+3/+2) lies 2.34 eV above the valence-band top and 0.74 eV below the conduction-band bottom. (+2/0) lies 2.66 eV above the valence-band top and 0.42 eV below the conduction-band bottom. It takes more than one electron at once, but there the charge +1 lies 0.01 eV higher, so near that a negative U isn't shown. No negative state was found to be stable in the gap.", "Counting from the valence-band top, the study from r²SCAN's energies, in HSE06's gap of 2.6 eV, has (+4/+3) at 1.59 eV; (+3/+2) at 1.78 eV; (+2/+1) at 2.20 eV; (+1/0) at 2.25 eV. That puts (+4/+3) 1.00 eV, (+3/+2) 0.81 eV, (+2/+1) 0.39 eV and (+1/0) 0.34 eV below HSE06's conduction-band bottom. That study's figures are by VASP.", "At a charge of +4, it has 4 N at 1.85 to 2.07 Å, and 2 N atoms have moved 0.9 to 1.1 Å towards it. At a charge of +3, with one unpaired electron and 76% of the atoms' spin on one Ti, it has 3 N at 1.90 to 1.94 Å, and 2 N atoms have moved 0.8 to 1.0 Å towards it. At a charge of +2, with two unpaired electrons and 53% of the atoms' spin on one Ti, it has 3 N at 1.95 to 1.98 Å, and one Sr atom has moved 1.0 Å away from it. At a charge of 0, with two unpaired electrons and 35% of the atoms' spin on one Ti, it has 3 N at 1.95 to 1.99 Å, and one N atom has moved 1.2 Å towards it.", "At a charge of +1, DD-RSH-CAM leaves a force of 0.9 eV/Å, net of any in the perfect cell, on an atom of a localised state that misses being stable by 0.01 eV, so that state might gain up to some tenths of an eV by relaxing.", "Where Ti has a partly filled d or f shell, its levels are less sure, since its structures and spins come from semilocal functionals, and a hybrid too can misplace such a shell. No run was made at a negative charge, since the search stops where PBEsol shows no level of the defect's own for more electrons, so such a state isn't ruled out.", "In r²SCAN another spin lay about as low at a charge of +2. The hybrid may not have been run with that spin, so such a charge may be more stable than it seems here.", "The remaining notes are on the crystal's structure and ground state.", "The crystal lies 35 meV per atom above another structure of this formula, one built by analogy with a form of Ba₅Ti₂N₆, in space group P-1."]}, "run_times": {"this_property": ["Our DFT code, r²SCAN DFPT permittivity and Born charges with their ground state (26 atoms, 32 k-points, further k-points of its own for the field's response): 83 s on 16 vCPUs (Intel Xeon).", "Our DFT code, RPA@r²SCAN dielectric matrix at one q-point with its ground state (26 atoms, 3 k-points, 2,004 empty bands, 150 eV screening cutoff): 1.7 min on 16 vCPUs (Intel Xeon).", "Our DFT code, DD-RSH-CAM single point (26 atoms, 30 k-points): 2.7 min on 32 vCPUs (Intel Xeon).", "Our DFT code, DD-RSH-CAM's screened stand-in single point with band energies (26 atoms, 30 k-points, bands at 1 k-point): 3.0 min on 32 vCPUs (Intel Xeon).", "Our DFT code, r²SCAN single point (26 atoms, 24 k-points): 22 s on 4 vCPUs (Intel Xeon).", "Our DFT code, HSE06 single point with band energies (26 atoms, 30 k-points, bands at 1 k-point): 3.3 min on 32 vCPUs (Intel Xeon).", "Our DFT code, r²SCAN single point with band energies (26 atoms, 42 k-points, bands at 4 k-points): 16 s on 16 vCPUs (Intel Xeon).", "Our DFT code, r²SCAN DFPT Γ-point phonons, permittivity and Born charges with their ground state (26 atoms, 32 k-points, further k-points of its own for the field's response): 3.8 min on 16 vCPUs (Intel Xeon).", "pydefect, finite-size charge corrections, 25 runs: 2 to 4 s each on 4 vCPUs, summing to 63 s.", "Our DFT code, DD-RSH-CAM single point of a supercell, 6 runs (1 k-point): from 5.9 min (79 atoms) to 42 min (79 atoms, spin-polarised) on 4 vCPUs (Intel Xeon), summing to 2.3 h.", "Its runs, timed or not, include those on the perfect crystal, and the semilocal search for the defect's structures."]}}